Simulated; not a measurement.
{"formula": "Rh3SnH", "space_group": "Pm-3m", "property": "band gap", "method": {"name": "HSE06, without phonons or spin–orbit coupling", "program": "dft", "known_error": "In our tests HSE06 closed several narrow gaps, of up to 0.3 eV, and an optical one of 0.75 eV. A zero can also be false where the real crystal has a lower symmetry."}, "values": {"band_gap_eV": 0.0, "band_gap_with_spin_orbit_eV": null}, "structure": {"cell": {"a": 3.968}, "sites": [["Rh", "3c", 0, 0.5, 0.5], ["Sn", "1a", 0, 0, 0], ["H", "1b", 0.5, 0.5, 0.5]], "relaxed_in": "r²SCAN", "starting_structure": "a calculated one, made by putting other elements into a structure from the Materials Project or the Crystallography Open Database and relaxing it with the learned potential PET-OMat"}, "ground_state": {"method": "r²SCAN", "program": "dft", "energy_above_hull_meV_per_atom": 0, "band_gap_eV": 0.0, "band_gap_with_spin_orbit_eV": 0.0, "magnetic_order": "none"}, "notes_on_the_results": {"notes": ["HSE06 with spin–orbit coupling wasn't run, since so plain a metal would have no gap with it either."]}, "run_times": {"this_property": ["HSE06 single point with band energies (5 atoms, 256 k-points, bands at 4 k-points): 16 s on 16 vCPUs (Intel Xeon).", "HSE06 single point (5 atoms, 256 k-points): 10 s on 16 vCPUs (Intel Xeon).", "Together these used 6.9 vCPU-minutes."]}}